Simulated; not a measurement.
{"formula": "YScIr", "space_group": "P-62m", "property": "optical response and colour of a metal", "method": {"name": "r²SCAN", "program": "dft", "known_error": "In our tests on 21 metals, its reflectance near 633 nm missed the measured one by 4 percentage points in the median, but by 19 to 28 in copper, TiN and AuAl₂, and in an earlier test by 38 in VN."}, "notes": ["The spectrum is that of independent particles, without local fields or spin–orbit coupling. The free electrons' damping isn't calculated, but taken as 0.1 eV. The transitions between bands are smeared by 0.1 eV, and their lifetimes, which would smooth peaks and dips, are left out.", "A reflectance is a flat surface's at normal incidence, and the colour is that of its mirror reflection in daylight. They and ε are means over polarisations. The film is free-standing and has that mean ε, and the sunlight is AM1.5G. The sphere is far smaller than the wavelength, and a value for a range is a mean over photon energy. The dip is the lowest clear local minimum from 390 to 750 nm, and its place is only rough.", "The lowest plasmon is taken as the first energy at which ε₁ rises through zero with an ε₂ under 2, or under 5 if that zero is sharp. The strongest peak of energy loss can lie far higher. Over 8 eV ε₁ often grazes zero, so the plasmon can be many eV wide, and another zero could have counted. Its energy hasn't been tested against measurement."], "caution": "The crystal's structure or ground state is in some doubt; see the notes after the results.", "values": {"unscreened_plasma_energy_of_free_electrons_eV": 2.59, "least_unscreened_plasma_energy_over_polarisations_eV": 2.47, "polarisation_of_plasmon_and_onset": "along c", "lowest_plasmon_eV": 12.61, "interband_onset_eV": null, "reflectance_percent": {"450 nm": 47, "550 nm": 41, "633 nm": 50, "650 nm": 50}, "permittivity_at_633_nm": {"ε1": 2.7, "ε2": 18}, "dip_in_reflectance": {"wavelength_nm": 540, "reflectance_percent": 41}, "interband_ε2": {"0.5 eV": 39, "0.75 eV": 17, "1 eV": 23, "1.25 eV": 21, "1.5 eV": 21, "2 eV": 18, "3 eV": 13, "5 eV": 8.3}, "colour_CIELAB": {"L*": 73, "a*": 6, "b*": -2, "C*": 6}, "sunlight_absorbed_by_an_opaque_piece_percent": 49, "daylight_through_a_10_nm_film_percent": 29, "width_of_hyperbolic_range_eV": 0.0, "absorption_of_a_small_sphere_in_water_um2_per_um3": {"400 to 700 nm": 14, "700 to 1350 nm": 5.8}, "mean_interband_ε2_from_800_to_2500_nm": 22}, "structure": {"cell": {"a": 7.12, "c": 4.46}, "sites": [["Y", "3f", 0.4142, 0, 0], ["Sc", "3g", 0.7468, 0, 0.5], ["Ir", "1a", 0, 0, 0], ["Ir", "2d", "1/3", "2/3", 0.5]], "relaxed_in": "r²SCAN", "starting_structure": "a calculated one from the Alexandria database"}, "ground_state": {"method": "r²SCAN", "program": "dft", "energy_above_hull_meV_per_atom": 37, "magnetic_order": "none"}, "notes_on_the_results": {"notes": ["The free electrons' plasma energy is 2.59 eV (2.5 across c and 2.8 along c). The plasmon is given for light polarised along c, where the crystal conducts best. That polarisation's ε₁ first rises through zero at 0.88 eV, but with an ε₂ of 19 that is too damped to count as a plasmon. The lowest zero that is sharp, or has little loss, is the plasmon at 12.61 eV.", "Up to 8 eV, the mean ε₂ of the transitions between bands has a local peak of 18 at 2.6 eV. For light polarised along c, the ε₂ of the transitions between bands is already over 1 at 0.3 eV, the lowest energy that is looked at, so no onset is given. A clear window, in which it stays under 1 just above the plasmon, is looked for only where the plasmon lies under 5 eV.", "At 633 nm, depending on the polarisation, it reflects 52% across c and 45% along c, a contrast of 6 points by the unrounded values.", "Between 0.5 and 5 eV, a small sphere of it in water absorbs with its most prominent peak at 2.20 eV, where its cross-section for each volume is 15 μm² per μm³ and ε is 1.6 + 11i for the polarisation that absorbs most. By 5 eV that cross-section has risen further, to 61. The sphere's plasmon needs ε₁ near −3.5 and a small ε₂.", "From 4.07 eV to 4.42 eV, ε₁ is negative for one polarisation and positive for another, and that is the widest of several such stretches. But to count as hyperbolic it has to be larger in size than ε₂ in both, and no such range is 0.05 eV wide. Within that stretch it comes nearest at 4.16 eV, where ε is −2.4 + 14i across c and 0.33 + 12i along c.", "The remaining notes are on the crystal's structure and ground state.", "The crystal lies 37 meV per atom above another structure of this formula, one built by analogy with a form of CeIrAl, in space group Pnma."]}, "run_times": {"this_property": ["r²SCAN single point with independent-particle optics (9 atoms, 360 k-points, 161 bands, k·p interpolation between the k-points): 1.9 min on 4 vCPUs (AMD EPYC)."]}}